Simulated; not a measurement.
{"formula": "C9H5CrNO4", "space_group": "P2_1/c", "property": "point defect", "of": {"defect": "N vacancy"}, "method": {"name": "DD-RSH-CAM supercell at one k-point, with the atoms held where r²SCAN+rVV10 left them after a search in PBEsol, and corrected for its size", "program": "VASP 6.6.1, with our DFT code for the band gap and the permittivities, and pydefect 0.10.1 for the correction", "known_error": "Seven anion vacancies' levels were 0.2 eV from measured ones on average."}, "notes": ["Charges from +3 to −1 were calculated, in a supercell of 160 atoms whose images lie 11.8 Å apart. There, at one mean-value k-point, away from Γ, VASP relaxed 15 defect structures with PBEsol, and then, with r²SCAN+rVV10, the best at each charge that the defect held. A relaxation stops, often at its first step in the second functional, once it is predicted to gain under 4 meV more in the first or 8 meV in the second, and that gain is counted. One that runs out of steps may have up to 50 meV left. The size correction (after Kumagai and Oba) uses a static permittivity of 3.4 to 5.1 by axis.", "VASP then ran DD-RSH-CAM on three of the defect's structures and on the perfect cell, with the atoms held. Those are the states that were stable in r²SCAN or might become so, and the hybrid hasn't tested any other charge. The valence-band top is the perfect cell's highest level, moved by r²SCAN's step from its k-point to the true top, and the gap of 4.1 eV is DD-RSH-CAM's by our DFT code. DD-RSH-CAM's share of exact exchange falls from 100% at short range to 30% at long range, which is the inverse of the crystal's electronic permittivity, and is half way between at 0.4 Å. Where a band edge is made of d levels whose shell isn't full, DD-RSH-CAM's gap can be far too wide: by 1 to 3 eV in the monoxides from MnO to NiO (Liu et al., 2020, J. Phys.: Condens. Matter 32, 015502). In our tests it is 0.7 eV too wide in TiO₂, whose shell is empty, and in LiCoO₂, whose cobalt has no moment, it is 6.5 eV where HSE06 gives 4.2."], "caution": "Some of these results are doubtful; see the notes after them.", "structure": {"cell": {"a": 8.034, "b": 8.649, "c": 12.199, "beta": 91.98}, "sites": [["N", "4e", 0.229, 0.0442, 0.4038], ["H", "4e", 0.0557, 0.6007, 0.828], ["H", "4e", 0.1303, 0.6673, 0.5582], ["H", "4e", 0.1807, 0.5813, 0.1518], ["H", "4e", 0.1619, 0.1018, 1.0066], ["H", "4e", 0.4654, 0.1627, 0.9863], ["Cr", "4e", 0.4415, 0.5935, 0.8856], ["C", "4e", 0.0283, 0.7469, 0.5693], ["C", "4e", 0.0574, 0.6123, 0.1215], ["C", "4e", 0.074, 0.0108, 0.367], ["C", "4e", 0.1318, 0.2107, 0.9672], ["C", "4e", 0.2584, 0.1826, 0.4509], ["C", "4e", 0.3331, 0.7257, 0.3613], ["C", "4e", 0.3653, 0.1656, 0.6706], ["C", "4e", 0.3974, 0.5524, 0.7389], ["C", "4e", 0.4325, 0.2154, 0.48], ["O", "4e", 0.2458, 0.211, 0.7103], ["O", "4e", 0.2647, 0.6081, 0.3498], ["O", "4e", 0.3665, 0.5343, 0.6466], ["O", "4e", 0.4533, 0.6182, 0.0543]], "relaxed_in": "r²SCAN+rVV10", "starting_structure": "a measured one from the Crystallography Open Database"}, "values": {"stable_charges": null, "transition_levels": null}, "ground_state": {"method": "r²SCAN+rVV10", "program": "our DFT code", "energy_above_hull_meV_per_atom": 393, "magnetic_order": "none"}, "notes_on_the_results": {"notes": ["Its levels in DD-RSH-CAM aren't settled, since not every run finished soundly.", "Counting from the valence-band top, the study from r²SCAN+rVV10's energies, in HSE06's gap of 2.7 eV, has (0/−1) at 1.56 eV. That puts (0/−1) 1.14 eV below HSE06's conduction-band bottom.", "These further numbers aren't settled. By DD-RSH-CAM's own states, at +1 and −1, (+1/−1) lies 1.56 eV above the valence-band top.", "The remaining notes are on the crystal's structure and ground state.", "Its volume ends 8% smaller than in the measured structure from which it began. The calculation leaves out thermal and zero-point expansion.", "In our tests on crystals of molecules, so narrow a gap in r²SCAN+rVV10 was typically 25 to 40% narrower than HSE06's."]}, "run_times": {"this_property": ["Our DFT code, r²SCAN DFPT permittivity and Born charges with their ground state (80 atoms, 24 k-points, further k-points of its own for the field's response): 25 s on 16 vCPUs (AMD EPYC).", "Our DFT code, RPA@r²SCAN dielectric matrix at one q-point with its ground state (80 atoms, 1 k-point, 3,534 empty bands, 100 eV screening cutoff): 5.1 min on 16 vCPUs (Intel Xeon).", "Our DFT code, DD-RSH-CAM single point (80 atoms, 12 k-points): 7.0 min on 32 vCPUs (Intel Xeon).", "Our DFT code, DD-RSH-CAM's screened stand-in single point with band energies (80 atoms, 12 k-points, bands at 1 k-point): 7.0 min on 32 vCPUs (Intel Xeon).", "Our DFT code, r²SCAN single point, 2 runs (80 atoms): 8 s (12 k-points) and 38 s (60 k-points) on 16 vCPUs.", "Our DFT code, r²SCAN single point with band energies, 3 runs (80 atoms): from 21 s (12 k-points, bands at 29 k-points) to 40 s (12 k-points, bands at 81 k-points) on 16 vCPUs, summing to 89 s.", "Our DFT code, HSE06 single point with band energies (80 atoms, 12 k-points, bands at 1 k-point): 5.1 min on 32 vCPUs (Intel Xeon).", "Our DFT code, r²SCAN DFPT Γ-point phonons, permittivity and Born charges with their ground state (80 atoms, 24 k-points, further k-points of its own for the field's response): 14 min on 16 vCPUs (Intel Xeon).", "pydefect, finite-size charge corrections, 22 runs: 2 to 5 s each on 4 vCPUs, summing to 57 s.", "Its runs, timed or not, include those on the perfect crystal, and the semilocal search for the defect's structures."]}}